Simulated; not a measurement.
{"formula": "TiNiSi", "space_group": "F-43m", "property": "orbital make-up of the electronic states", "method": {"name": "r²SCAN, with Löwdin's projections of the states", "program": "our DFT code", "known_error": "In our tests on 61 crystals, our DFT code and VASP agreed within 0.05 eV on a centre and 1 point on a share nine times in ten, but another choice of orbitals often changes a share by 10 to 60% of itself, and typically moves a centre by 0.1 eV, or by 0.3 for an early metal's d and 0.7 for a metal's p."}, "notes": ["Our DFT code projects the states on free atoms' orbitals, made orthogonal by Löwdin's method, and our own script averages over energy, so counts and shares are approximate.", "A shell's centre is the mean energy of the middle 80% of its filled states, over all its element's atoms, and its marks are the means around their 10% and 90% points. Its count includes its share of the bonds, so a formally empty shell has one too.", "Energies are from the valence-band top, and states are counted down to −12 eV, or −17 for Ti 3d and Si 3p. A shell may have gaps between its marks, so its centre is a mean and needn't be a level. Weight in a distant band can pull a mark far out, and the centre too.", "The shares of the highest filled and the lowest empty state are means over any states that are degenerate with them. Those within 0.3 eV can differ, since a flatter band nearby can outweigh that state.", "The rest of the states lies in shells that aren't named, such as most elements' outer s, or in no orbital, as between the atoms. Most metals' empty p shells aren't projected on, so their neighbours' counts and shares take in part of that weight.", "The remaining notes are on the crystal's structure and ground state.", "In an intermetallic compound, boride, carbide or silicide of a transition metal, the gap in r²SCAN can be too wide as well as too narrow."], "structure": {"cell": {"a": 5.541}, "sites": [["Ti", "4a", 0, 0, 0], ["Ni", "4c", 0.25, 0.25, 0.25], ["Si", "4b", 0.5, 0.5, 0.5]], "relaxed_in": "r²SCAN", "starting_structure": "a calculated one from the Alexandria database"}, "values": {"filled_shells": {"Ti 3d": {"electrons_per_atom": 2.9, "centre_eV": -1.71, "lower_mark_eV": -4.8, "upper_mark_eV": -0.3}, "Ni 3d": {"electrons_per_atom": 8.8, "centre_eV": -2.41, "lower_mark_eV": -3.6, "upper_mark_eV": -1.2}, "Si 3p": {"electrons_per_atom": 3.3, "centre_eV": -2.66, "lower_mark_eV": -4.7, "upper_mark_eV": -0.5}}, "shares_within_0.3_eV_of_the_valence_band_top_percent": {"Ti 3d": 69, "Si 3p": 14, "Ni 3d": 9, "the rest": 7}, "shares_within_0.3_eV_of_the_conduction_band_bottom_percent": {"Ti 3d": 49, "Ni 3d": 34, "Si 3p": 15, "the rest": 3}, "shares_of_the_highest_filled_state_percent": {"Ti 3d": 86, "Si 3p": 5, "the rest": 9}, "shares_of_the_lowest_empty_state_percent": {"Ti 3d": 45, "Ni 3d": 39, "Si 3p": 14, "the rest": 2}}, "ground_state": {"method": "r²SCAN", "program": "our DFT code", "energy_above_hull_meV_per_atom": 47, "magnetic_order": "none"}, "notes_on_the_results": {"notes": ["The remaining notes are on the crystal's structure and ground state.", "The crystal lies 47 meV per atom above another structure of this formula, a measured one (COD 2310665) in space group Pnma."]}, "run_times": {"this_property": ["Our DFT code, r²SCAN single point with density of states (3 atoms, 9×9×9 k-mesh, 17×17×17 k-mesh for the density of states): 11 s on 4 vCPUs (Intel Xeon)."]}}